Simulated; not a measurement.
{"series": "Ni on La's site in different crystals", "what_changes": "the host, in order of its band gap", "about": "These values are gathered from the members' own records, and the series may have further members that aren't given here. A pair of members is compared in the methods that have both. The methods disagree on it if two put it in opposite orders, each by more than any stated margin, and it's otherwise too close to tell if one is within that margin. Signs are counted likewise. A percentage is null where the mean size is within the margin. Agreement between methods doesn't show that they're right.", "quantities": [{"quantity": "the donor level, at which it stops being positive, in eV below the conduction-band bottom", "methods_and_checks": ["Each member is one guest atom in a supercell at one k-point, corrected for the cell's size, and usually by a larger cell in r²SCAN, which in narrow gaps has four. With VASP its structures were searched for in PBEsol and relaxed in r²SCAN, with rVV10 where that is named. The hybrids HSE06 and DD-RSH-CAM, in our DFT code, start mainly from those and from each other's, and r²SCAN's levels are set against HSE06's band edges, so the three aren't independent. Spin–orbit coupling is left out. Where an element has several sites, members may be on different ones. A value that isn't settled is left out, and the members' own records have further doubts. On 104 measured levels r²SCAN was 14% of the gap off on average, which passed our mark. It missed on 3d metals on a site and in Ge. On 105 measured levels HSE06 was 13% of the gap off on average, which passed our mark. It missed on 3d metals on a site, on interstitials and in Ge. On 98 measured levels DD-RSH-CAM was 16% of the gap off on average, which passed our mark. It missed on 3d metals on a site, on interstitials, in Ge, on single acceptors, on interstitial hydrogen and on 3d metals. The tests of the method as it's run here weren't blind: the calculation, and our rules for which values count, were refined after results on those cases had been seen, though nothing was fitted to them. In earlier blind tests against measurement, all three passed our mark on hydrogen and missed it on single donors, and r²SCAN passed it on 3d metals and missed it on single acceptors. A level in the gap is never negative, so the tally of signs says nothing here."], "members": [{"member": "La2O3 (Ia-3)", "note": "It is (+2/−1) in HSE06. It isn't settled in DD-RSH-CAM. It has no larger supercell.", "r²SCAN": 3.6, "HSE06": 3.69}, {"member": "La2O3 (P-3m1)", "note": "It is (+2/0) in r²SCAN and HSE06. It isn't settled in DD-RSH-CAM. It was also given starting structures that our other runs suggested, which other members may have lacked.", "r²SCAN": 4.15, "HSE06": 4.05}, {"member": "LaAlO3 (R-3c)", "r²SCAN": 4.78, "HSE06": 5.16}]}, {"quantity": "the acceptor level, at which it turns negative, in eV above the valence-band top", "methods_and_checks": ["Each member is one guest atom in a supercell at one k-point, corrected for the cell's size, and usually by a larger cell in r²SCAN, which in narrow gaps has four. With VASP its structures were searched for in PBEsol and relaxed in r²SCAN, with rVV10 where that is named. The hybrids HSE06 and DD-RSH-CAM, in our DFT code, start mainly from those and from each other's, and r²SCAN's levels are set against HSE06's band edges, so the three aren't independent. Spin–orbit coupling is left out. Where an element has several sites, members may be on different ones. A value that isn't settled is left out, and the members' own records have further doubts. On 104 measured levels r²SCAN was 14% of the gap off on average, which passed our mark. It missed on 3d metals on a site and in Ge. On 105 measured levels HSE06 was 13% of the gap off on average, which passed our mark. It missed on 3d metals on a site, on interstitials and in Ge. On 98 measured levels DD-RSH-CAM was 16% of the gap off on average, which passed our mark. It missed on 3d metals on a site, on interstitials, in Ge, on single acceptors, on interstitial hydrogen and on 3d metals. The tests of the method as it's run here weren't blind: the calculation, and our rules for which values count, were refined after results on those cases had been seen, though nothing was fitted to them. In earlier blind tests against measurement, all three passed our mark on hydrogen and missed it on single donors, and r²SCAN passed it on 3d metals and missed it on single acceptors. A level in the gap is never negative, so the tally of signs says nothing here."], "members": [{"member": "La2O3 (Ia-3)", "note": "It is (+2/−1) in HSE06. It isn't settled in DD-RSH-CAM. It has no larger supercell.", "r²SCAN": 1.6, "HSE06": 1.25}, {"member": "La2O3 (P-3m1)", "note": "It isn't settled in DD-RSH-CAM. It was also given starting structures that our other runs suggested, which other members may have lacked.", "r²SCAN": 2.03, "HSE06": 1.65}, {"member": "LaAlO3 (R-3c)", "r²SCAN": 1.41, "HSE06": 1.0, "DD-RSH-CAM": 0.88}], "agreement": {"margin": 0.05, "all methods": {"on_each_member's_sign": {"agree": 3, "disagree": 0}, "on_each_pair's_order": {"agree": 3, "disagree": 0}}, "HSE06 against r²SCAN": {"on_each_member's_sign": {"agree": 3, "disagree": 0}, "on_each_pair's_order": {"agree": 3, "disagree": 0}, "mean_difference": -0.38, "mean_absolute_difference_as_percent_of_the_mean_size": 22.6, "mean_absolute_difference_in_changes_between_members_as_percent_of_their_mean_size": 9.7}}}, {"quantity": "formation energy from the elements at 0 K, with the Fermi level in mid-gap, in eV", "methods_and_checks": ["The guest comes from its element at 0 K, and any atom that it replaces returns to its own, so no compound limits their chemical potentials. The Fermi level is in the middle of HSE06's gap, and each method has its own lowest charge there. The elements have r²SCAN's structures and magnetic orders in each method, but for weak moments and moves worth under 0.05 eV, and any change that r²SCAN found in a larger supercell is added in each. Unless it's noted otherwise, the r²SCAN and rev-vdW-DF2 values are VASP's, shifted by our DFT code's difference from it on single points in r²SCAN. The HSE06 value comes from the same code and supercells as its levels, with no dispersion forces. The rev-vdW-DF2 value comes from single points in VASP on r²SCAN's structures and spins, at each charge within 0.5 eV of the lowest in r²SCAN. HSE06's and rev-vdW-DF2's formation energies haven't been checked against measurements."], "members": [{"member": "La2O3 (Ia-3)", "note": "HSE06's value rests on elemental La and Ni, and a hybrid is poorly suited to a magnetic metal. It has no larger supercell.", "r²SCAN": 8.06, "HSE06": 7.19, "rev-vdW-DF2": 8.25}, {"member": "La2O3 (P-3m1)", "note": "HSE06's value rests on elemental La and Ni, and a hybrid is poorly suited to a magnetic metal. It was also given starting structures that our other runs suggested, which other members may have lacked.", "r²SCAN": 7.27, "HSE06": 6.36, "rev-vdW-DF2": 7.73}, {"member": "LaAlO3 (R-3c)", "note": "HSE06's value rests on elemental La and Ni, and a hybrid is poorly suited to a magnetic metal.", "r²SCAN": 8.12, "HSE06": 7.07, "rev-vdW-DF2": 8.55}], "agreement": {"margin": 0.1, "all methods": {"on_each_member's_sign": {"agree": 3, "disagree": 0}, "on_each_pair's_order": {"agree": 2, "disagree": 1}}, "HSE06 against r²SCAN": {"on_each_member's_sign": {"agree": 3, "disagree": 0}, "on_each_pair's_order": {"agree": 2, "disagree": 0, "too_close_to_tell": 1}, "mean_difference": -0.943, "mean_absolute_difference_as_percent_of_the_mean_size": 12.1, "mean_absolute_difference_in_changes_between_members_as_percent_of_their_mean_size": 21.2}, "rev-vdW-DF2 against r²SCAN": {"on_each_member's_sign": {"agree": 3, "disagree": 0}, "on_each_pair's_order": {"agree": 2, "disagree": 0, "too_close_to_tell": 1}, "mean_difference": 0.36, "mean_absolute_difference_as_percent_of_the_mean_size": 4.6, "mean_absolute_difference_in_changes_between_members_as_percent_of_their_mean_size": 31.8}}}]}